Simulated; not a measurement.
{"formula": "Nd2ZrSe5", "space_group": "Pnma", "property": "refractive index and optical absorption", "method": {"name": "r²SCAN by independent particles, moved to HSE06's gap, without excitons, local fields, phonons or spin–orbit coupling", "program": "our DFT code", "known_error": "We have no test with 4f electrons held in the core, and in our tests on 54 other crystals with direct gaps over 1.2 eV, it missed the refractive index measured below the gap by 3% on average."}, "notes": ["The 4f electrons of Nd are held in the core, so every transition from or to them is missing, and the real crystal can absorb light below these onsets.", "The onsets share the error of HSE06's gap. In our tests on six semiconductors with 4f electrons in the core, HSE06's gap was narrower than the measured one, mostly an edge of absorption, by 0.35 eV on average and by up to 0.6.", "The remaining notes are on the crystal's structure and ground state.", "Nd is calculated as trivalent, with its 4f electrons held in the core, so their moment and levels are left out. Its PAW file is pslibrary's, regenerated with an added f projector that was set by agreement with VASP."], "caution": "Some of these results are doubtful; see the notes after them.", "structure": {"cell": {"a": 12.259, "b": 8.311, "c": 7.743}, "sites": [["Nd", "8d", 0.1777, 0.0028, 0.0303], ["Zr", "4c", 0.4931, 0.25, 0.0775], ["Se", "4c", 0.2066, 0.25, 0.3176], ["Se", "4c", 0.3183, 0.25, 0.8382], ["Se", "4c", 0.4957, 0.25, 0.4455], ["Se", "8d", 0.0882, 0.0367, 0.6633]], "relaxed_in": "r²SCAN", "starting_structure": "a calculated one from the Materials Project"}, "values": {"refractive_index_at_long_wavelengths": 3.03, "electronic_permittivity": 9.19, "refractive_index_at_589_nm": 3.53, "refractive_index_at_589_nm_by_polarisation": {"along a": 3.46, "along b": 3.67, "along c": 3.45}, "birefringence_at_long_wavelengths": 0.098, "birefringence_at_589_nm": 0.219, "abbe_number": null, "onset_of_direct_absorption_at_1_per_μm_eV": 1.92, "onset_above_band_gap_eV": 0.52, "onset_of_direct_absorption_at_10_per_μm_eV": 2.51, "direct_absorption_at_589_nm_per_μm": 2.2, "efficiency_of_an_ideal_solar_cell_0.5_μm_thick_by_direct_absorption_percent": 18.7}, "ground_state": {"method": "r²SCAN", "program": "our DFT code", "energy_above_hull_meV_per_atom": 0, "magnetic_order_without_4f_moments": "none"}, "notes_on_the_results": {"notes": ["Every transition is moved up by 0.35 eV, which makes the least direct gap 1.40 eV, as in HSE06. That is also its band gap.", "The transition across r²SCAN's least direct gap, at Γ, is weak: its Kane energy 2|p|²/m is 0.08 eV, as a mean over polarisations (0.00 along a, 0.00 along b and 0.23 along c). The first transition at that point whose mean Kane energy is 1 eV or more lies 1.10 eV higher.", "Direct absorption that is under 1 per μm, but can still matter in a thick piece, begins at the least direct gap of 1.40 eV.", "Some polarisation reaches 1 per μm at 1.84 eV, and at 2.08 eV all of them do, a spread of 0.24 eV. By axis, it is first reached at 2.08 eV along a, 1.84 eV along b and 1.94 eV along c.", "Up to 8 eV, the mean ε₂, smoothed by 0.1 eV, has a peak of 14 at 4.7 eV.", "Light of 589 nm lies above the direct gap, so the index there is the real part of a complex one, which we haven't tested and which can change fast with the wavelength. The mean index rises by 0.4016 from 656 to 486 nm, for an Abbe number of 6.3, which doesn't count, since the crystal absorbs at or near those wavelengths.", "Sunlight (AM1.5G) offers 33.0 mA/cm² above the band gap of 1.40 eV, of which a film 500 nm thick on a mirror, with no reflection at its front, absorbs 18.7. With only the radiative loss of a perfect absorber with that gap, a film's efficiency would be 18.7%.", "The remaining notes are on the crystal's structure and ground state.", "At its size, the gap in r²SCAN is typically 20 to 40% too narrow, by our tests, and can be under half the real one."]}, "run_times": {"this_property": ["Our DFT code, HSE06 single point with band energies (32 atoms, 18 k-points, bands at 2 k-points): 1.8 h on 32 vCPUs (Intel Xeon).", "Our DFT code, r²SCAN single point with independent-particle optics (32 atoms, 24 k-points, 12-point k-mesh for the optics, 432 bands, k·p interpolation between the k-points): 9.1 min on 4 vCPUs (Intel Xeon).", "Our DFT code, r²SCAN single point with independent-particle optics (32 atoms, 24 k-points, 1 k-point for the optics, 107 empty bands): 3.7 min on 4 vCPUs (Intel Xeon).", "Together these used 60 vCPU-hours."]}}